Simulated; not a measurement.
{"formula": "ZrTe2", "space_group": "P6_3mc", "property": "relaxed structure and formation energy", "method": {"name": "r²SCAN+rVV10", "program": "dft", "known_error": "On layered crystals in our tests, it missed measured formation enthalpies by 0.08 eV per atom and volumes by 1.9% on average. Its competing phases and elements may have used any of our builds. Put on one zero, their energies agreed within 0.13 meV per atom in nine of ten, but about one magnetic run in fifty ended in another state."}, "notes": ["The values with spin–orbit coupling rest on a further run, with no atom moved. All the others leave it out.", "The hull is built from a list of measured and predicted phases of these elements, in the same method. Most of those were relaxed by a learned potential and then loosely by DFT, which in a few left the potential's cell as it was.", "In our tests the cohesive energies of 22 transition metals missed by 0.4 eV per atom on average, and a compound carries its elements' errors in proportion.", "The states at the Fermi level are averaged over about 0.1 eV.", "A label such as Te1 counts that element's sites, in the structure's order.", "The formation energy is relative to ω-Zr (lower in r²SCAN+rVV10 than its usual form) and trigonal Te."], "structure": {"cell": {"a": 3.991, "c": 13.755}, "sites": [["Zr", "2b", "1/3", "2/3", 0], ["Te", "2a", 0, 0, 0.1291], ["Te", "2b", "1/3", "2/3", 0.3717]], "relaxed_in": "r²SCAN+rVV10", "before_relaxation": {"source": "a calculated one from the Open Quantum Materials Database", "space_group": "Cmc2_1", "cell": {"a": 3.961, "b": 6.859, "c": 14.367}, "sites": [["Zr", "4a", 0, 0.2205, 0], ["Te", "4a", 0, 0.1134, 0.3739], ["Te", "4a", 0, 0.4458, 0.6264]]}}, "values": {"formation_energy_eV_per_atom": -1.048, "energy_above_hull_meV_per_atom": 9, "cohesive_energy_eV_per_atom": 4.71, "band_gap_eV": 0.0, "states_at_fermi_level_per_eV_per_atom": 0.21, "unenhanced_sommerfeld_coefficient_mJ_per_K2_per_mol_of_atoms": 0.51, "density_g_per_cm3": 6.06, "volume_Å3_per_atom": 31.63, "magnetic_order": "none", "formation_energy_with_spin_orbit_eV_per_atom": -1.044, "band_gap_with_spin_orbit_eV": 0.0, "states_at_fermi_level_with_spin_orbit_per_eV_per_atom": 0.29, "dimensions_of_bonding": 2, "is_polar": true, "nearest_neighbours_Å": {"Zr–Te": 2.9}, "neighbours": {"Zr": "6 Te (3 at 2.90 and 3 at 2.91 Å) [ZrTe₆ octahedron, angles 87 to 93°]", "Te1": "3 Zr at 2.91 Å", "Te2": "3 Zr at 2.90 Å"}, "shortest_distances_of_other_pairs_Å": {"Zr–Zr": 3.99}, "lowest_mixture_of_other_formulas": [{"formula": "Zr5Te8", "space_group": "C2/m", "share_of_atoms": 0.619, "formation_energy_eV_per_atom": -1.08, "structure_is_by_analogy": true}, {"formula": "ZrTe3", "space_group": "P2_1/m", "share_of_atoms": 0.381, "formation_energy_eV_per_atom": -0.831, "structure_is_from": "the Materials Project"}], "energy_above_that_mixture_meV_per_atom": -63}, "measured": ["Measured on ZrTe2 (P-3m1): cohesive energy 4.58 eV per atom (heats of formation).", "Measured on ZrTe2 (P-3m1): density 6.38 g/cm³.", "Measured on ZrTe2 (P-3m1): formation enthalpy -1.016 eV/atom (powder, 298.15 K, fluorine combustion calorimetry).", "Measured on ZrTe2 (P-3m1): formation enthalpy -294.1 kJ/mol (powder, 298.15 K, fluorine combustion calorimetry)."], "notes_on_the_results": {"notes": ["DFT reaches this structure both by itself and after a learned potential has taken the relaxation's first steps. No distortion of lower symmetry was looked for, except any that an order of spins or orbitals brings, so the crystal may be unstable against one.", "The crystal's relaxation began in space group Cmc2_1 with 6 atoms in the primitive cell, and ended within 0.03 Å of the higher symmetry of space group P6_3mc.", "Through its 6 Te, Zr shares edges with 6 Zr.", "The strongest bonds, judged by their lengths, form layers, and the shortest contact between those is Te–Te at 4.06 Å.", "The crystal lies 9 meV per atom above another structure of this formula, one from the Materials Project in space group P-3m1. That structure has a formation energy of −1.057 eV per atom and 30.9 Å³ per atom, and is listed with 3 atoms in its primitive cell. On its own mesh of k-points, that structure's gap is zero in r²SCAN+rVV10. The Materials Project or the COD lists a sample in that space group.", "No lower state came from starting with parallel spins.", "It has no gap, as the valence and conduction bands overlap, by at least 0.29 eV.", "With spin–orbit coupling it has no gap, as the valence and conduction bands overlap by at least 0.62 eV. Without it there is none, as they overlap by at least 0.29 eV. The two overlaps come from different k-points, so a change in them needn't all be the coupling's."]}, "run_times": {"relaxation_and_ground_state": ["The learned potential PET-MAD, first guess at the structure, which DFT may not use (6 atoms): 15 s on 4 vCPUs (AMD EPYC).", "r²SCAN+rVV10 single point, 5 runs (6 atoms): from 10 s (160 k-points, light settings) to 24 s (160 k-points, spin-polarised, light settings) on 4 vCPUs (AMD EPYC), summing to 83 s.", "r²SCAN+rVV10 relaxation, 3 runs (6 atoms): from 10 s (192 k-points, 2 steps) to 19 s (192 k-points, 7 steps) on 16 vCPUs (AMD EPYC), summing to 47 s.", "r²SCAN+rVV10 relaxation, 2 runs (6 atoms, 96 k-points, 5 steps): 20 to 30 s each on 4 vCPUs (AMD EPYC).", "r²SCAN+rVV10 single point with band energies, 2 runs (6 atoms, 300 k-points): 16 s (bands at 277 k-points) and 30 s (bands at 698 k-points) on 16 vCPUs (AMD EPYC).", "r²SCAN+rVV10 single point with band energies, 2 runs (6 atoms, 300 k-points): 23 s (bands at 23 k-points) and 23 s (bands at 10 k-points) on 4 vCPUs (AMD EPYC).", "r²SCAN+rVV10 single point with density of states (6 atoms, 128 k-points, 1,024-point k-mesh for the density of states): 11 s on 16 vCPUs (AMD EPYC).", "r²SCAN+rVV10+SOC single point with density of states (6 atoms, 128 k-points, 1,024-point k-mesh for the density of states): 41 s on 16 vCPUs (AMD EPYC).", "r²SCAN+rVV10+SOC single point with band energies (6 atoms, 128 k-points, bands at 8 k-points): 14 s on 16 vCPUs (AMD EPYC).", "Together these used 55 vCPU-minutes."]}}